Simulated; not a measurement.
{"formula": "CsAgPS3", "space_group": "C2/m", "property": "relaxed structure and formation energy", "method": {"name": "r²SCAN+rVV10", "program": "dft"}, "notes": ["A learned potential took the relaxation's first steps, and DFT finished it. No distortion of lower symmetry was looked for, except any that an order of spins or orbitals brings, so the crystal may be unstable against one.", "The hull is built from a list of measured and predicted phases of these elements, in the same method. Most of those were relaxed by a learned potential and then loosely by DFT, which in a few left the potential's cell as it was.", "In our tests the cohesive energies of 22 transition metals missed by 0.4 eV per atom on average, and a compound carries its elements' errors in proportion.", "A label such as S1 counts that element's sites, in the structure's order.", "The formation energy is relative to bcc Cs, fcc Ag, black P (measured enthalpies usually start from red P or else from white P, which lies higher) and orthorhombic S₈.", "r²SCAN+rVV10 puts Cu's and Ag's filled d levels too high, so such a compound's gap is typically 0.6 to 1.1 eV too narrow, and can close."], "structure": {"cell": {"a": 12.477, "b": 7.081, "c": 7.942, "beta": 110.84}, "sites": [["Cs", "4i", 0.197, 0, 0.7226], ["Ag", "4g", 0, 0.2532, 0], ["P", "4i", 0.4792, 0, 0.3488], ["S", "4i", 0.3105, 0, 0.2185], ["S", "8j", 0.062, 0.2584, 0.317]], "relaxed_in": "r²SCAN+rVV10", "before_relaxation": {"source": "a calculated one from the Open Quantum Materials Database", "space_group": "C2/m", "cell": {"a": 13.069, "b": 7.261, "c": 8.059, "beta": 108.75}, "sites": [["Cs", "4i", 0.1972, 0, 0.7069], ["Ag", "4g", 0, 0.2729, 0], ["P", "4i", 0.478, 0, 0.3507], ["S", "4i", 0.3184, 0, 0.2347], ["S", "8j", 0.0557, 0.2635, 0.3111]]}}, "values": {"formation_energy_eV_per_atom": -0.721, "energy_above_hull_meV_per_atom": 27, "cohesive_energy_eV_per_atom": 3.51, "band_gap_eV": 2.22, "gap_is_direct": true, "least_direct_gap_eV": 2.22, "density_g_per_cm3": 3.73, "volume_Å3_per_atom": 27.33, "magnetic_order": "none", "dimensions_of_bonding": 3, "is_polar": false, "nearest_neighbours_Å": {"P–S": 1.99, "Ag–S": 2.36, "Cs–S": 3.56}, "neighbours": {"Cs": "9 S at 3.56 to 3.68 Å", "Ag": "2 S at 2.36 Å (178° apart)", "P": "3 S (1 at 1.99 and 2 at 2.06 Å) and 1 P at 2.27 Å", "S1": "1 P at 1.99 Å and 3 Cs (2 at 3.58 and 1 at 3.68 Å)", "S2": "1 P at 2.06 Å, 1 Ag at 2.36 Å (P–S–Ag 99°) and 3 Cs (1 at 3.56, 1 at 3.57 and 1 at 3.63 Å)"}, "shortest_distances_of_other_pairs_Å": {"Ag–Ag": 3.49, "Cs–P": 4.1}, "lowest_mixture_of_other_formulas": [{"formula": "Ag2PS3", "space_group": "P2_12_12_1", "share_of_atoms": 0.5, "formation_energy_eV_per_atom": -0.262, "structure_is_from": "the Materials Project"}, {"formula": "Cs4P2S6", "space_group": "P2_1/c", "share_of_atoms": 0.5, "formation_energy_eV_per_atom": -1.159, "structure_is_by_analogy": true}], "energy_above_that_mixture_meV_per_atom": -10}, "notes_on_the_results": {"notes": ["The crystal lies 27 meV per atom above another structure of this formula, one built by analogy with a form of CsCuPS₃, in space group P2_1/c. That structure has a formation energy of −0.748 eV per atom and 26.5 Å³ per atom, and is listed with 48 atoms in its primitive cell. On its own mesh of k-points, that structure's gap is 2.7 eV in r²SCAN+rVV10.", "No moments survive from a start with parallel spins.", "The band gap is direct, at the zone-boundary point k = (0, 0, 0.5). The conduction bands are as low at a point near k = (0.22, 0, −0.53), to within 0.01 eV. Here k is in the reciprocal axes of the conventional cell."], "on_the_method": {"known_error": "On compounds with a large volume per atom in our tests, it missed measured formation enthalpies by 0.06 eV per atom and volumes by 1.7% on average. Its competing phases and elements may have used any of our builds. Put on one zero, their energies agreed within 0.13 meV per atom in nine of ten, but about one magnetic run in fifty ended in another state."}}, "run_times": {"relaxation_and_ground_state": ["The learned potential PET-MAD, first guess at the structure, which DFT may not use (12 atoms): 11 s on 4 vCPUs (AMD EPYC).", "r²SCAN+rVV10 single point (12 atoms, 30 k-points, spin-polarised): 14 s on 4 vCPUs (AMD EPYC).", "r²SCAN+rVV10 single point (12 atoms, 135 k-points): 10 s on 16 vCPUs (AMD EPYC).", "r²SCAN+rVV10 relaxation (12 atoms, 30 k-points, 8 steps): 12 s on 16 vCPUs (AMD EPYC).", "r²SCAN+rVV10 single point with band energies, 2 runs (12 atoms, 30 k-points): 7 s (bands at 28 k-points) and 10 s (bands at 75 k-points) on 16 vCPUs (AMD EPYC).", "r²SCAN+rVV10 single point with band energies (12 atoms, 30 k-points, bands at 22 k-points): 12 s on 4 vCPUs (AMD EPYC).", "Together these used 13 vCPU-minutes."]}}